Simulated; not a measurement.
{"formula": "Cu6Zn3As4S12", "space_group": "P1", "property": "Bader charges", "method": {"name": "r²SCAN, with Bader's analysis of the density", "program": "our DFT code", "known_error": "In our tests on over 100 crystals, our DFT code's and VASP's mean charges of an element differed by 0.01 e in the median, and by about 0.3 e at most, in perchlorates, where our DFT code's match a calculation with all the electrons."}, "notes": ["Sites are numbered by element in the order of the structure's list, and are given only where an element's atoms differ by 0.05 e or more.", "A Bader charge is not an oxidation state: in a salt it's usually smaller, and in an alloy it also counts how the atoms share the space.", "Our own script averages the atoms' charges, and gives any maximum of the density on a bond between two like atoms of a non-metal or metalloid to those atoms.", "The remaining notes are on the crystal's structure and ground state.", "r²SCAN puts Cu's and Ag's filled d levels too high, so such a compound's gap is typically 0.6 to 1.1 eV too narrow, and can close."], "values": {"mean_charges_e": {"Cu": 0.55, "Zn": 0.95, "As": 0.76, "S": -0.77}, "charges_of_unlike_sites_e": {"S1": -0.78, "S2": -0.73, "S3": -0.81, "S4": -0.74, "S5": -0.79, "S6": -0.76, "S7": -0.8, "S8": -0.77, "S9": -0.77, "S10": -0.77, "S11": -0.76, "S12": -0.74}, "mean_basin_volumes_Å3": {"Cu": 13.7, "Zn": 13.0, "As": 19.7, "S": 23.2}}, "structure": {"cell": {"a": 8.295, "b": 8.347, "c": 8.374, "alpha": 107.46, "beta": 107.5, "gamma": 107.16}, "sites": [["Cu", "1a", 0, 0, 0], ["Cu", "1a", 0.0607, 0.225, 0.7], ["Cu", "1a", 0.2096, 0.6874, 0.0855], ["Cu", "1a", 0.4625, 0.3826, 0.1748], ["Cu", "1a", 0.5934, 0.8353, 0.5433], ["Cu", "1a", 0.7562, 0.3193, 0.9484], ["Zn", "1a", 0.3696, 0.143, 0.4818], ["Zn", "1a", 0.5282, 0.6239, 0.8555], ["Zn", "1a", 0.6988, 0.0908, 0.2427], ["As", "1a", 0.1387, 0.4848, 0.3967], ["As", "1a", 0.2726, 0.9098, 0.7607], ["As", "1a", 0.8616, 0.5461, 0.6314], ["As", "1a", 0.9197, 0.7654, 0.3372], ["S", "1a", 0.1121, 0.9012, 0.2211], ["S", "1a", 0.2184, 0.144, 0.9175], ["S", "1a", 0.272, 0.368, 0.6027], ["S", "1a", 0.3478, 0.5846, 0.2901], ["S", "1a", 0.4267, 0.8399, 0.9966], ["S", "1a", 0.5186, 0.0576, 0.7051], ["S", "1a", 0.5898, 0.2905, 0.3907], ["S", "1a", 0.6632, 0.5335, 0.0785], ["S", "1a", 0.7468, 0.7473, 0.7576], ["S", "1a", 0.8085, 0.975, 0.4501], ["S", "1a", 0.9129, 0.218, 0.142], ["S", "1a", 0.9605, 0.4345, 0.8363]], "relaxed_in": "r²SCAN", "starting_structure": "a calculated one from the Materials Project"}, "ground_state": {"method": "r²SCAN", "program": "our DFT code", "energy_above_hull_meV_per_atom": 34, "magnetic_order": "none"}, "run_times": {"this_property": ["Our DFT code, r²SCAN single point with Bader charges (25 atoms, 96 k-points): 61 s on 16 vCPUs (AMD EPYC)."]}}